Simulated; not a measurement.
{"material": "amorphous Hf₀.₇Al₀.₃O₁.₁₃N₀.₄₈ on monolayer MoTe₂", "family": "amorphous insulators on monolayer channels", "design": {"channel": "MoTe2", "host": "Hf", "guest": "Al", "share": 0.3, "nitrogen": 0.3}, "what": "one periodic stack of amorphous Hf₀.₇Al₀.₃O₁.₁₃N₀.₄₈ and monolayer MoTe₂, with two interfaces", "formula": "Al17Hf40Mo12H8N29O66Te24", "method": "A stack is periodic, with one perfect trigonal prismatic sheet of 12 formula units between the two faces of a film of the insulator. The film was melted and quenched alone by the learned potential PET-MAD, with every mass set to 25 u, and four hydrogens on each face, which extra anions balance (two H₂O in an oxide). Restraints kept it within 21 Å, the anions apart, and each hydrogen on an anion near its face. That potential, with D3's dispersion, laid the sheet on the film and set the stack's height. Then r²SCAN+rVV10 relaxed its atoms for up to about eight steps at Γ, and r²SCAN at one other k-point lined up the sheet and the film's middle by the potentials at their atoms. The insulator's edges are medians over 6 cells of the glass alone, which PET-MAD quenched and r²SCAN relaxed. They are from PBE0 with 1/ε∞ of exact exchange, in one snapshot of PET-MAD's zero-point and 300 K vibrations. The sheet is cut from the 2H crystal, as r²SCAN+rVV10 relaxes that. Its edges are the free sheet's in HSE06, each moved as spin–orbit coupling moves r²SCAN's. The code is our DFT code, but for the crystal, the spin–orbit shifts and the glass's ε∞, which are VASP's.", "check_against_measurements": {"summary": "This method failed its check, against 20 barriers for holes by photoemission on MoS₂ and WS₂ of one or more layers. A change of insulator was 1.31 eV off (root mean square), where 0.5 was allowed and predicting no change gives 1.28. The values were 1.0 eV off, and the worst, one each of TiO₂ and ZnO, 2.5 eV. Three changes of channel on silica were 0.95 eV off, against 0.57. Six conduction edges by internal photoemission were from 0.4 eV too low to 1.4 eV too high. These figures are from before hydrogen was tethered to the anions in the melt. The channel's gap, which the barrier for electrons subtracts, is unchecked, as are the density, the permittivity and the bonds.", "properties": {}}, "caveats": ["The barriers rest on the dipoles of the film's faces, which the potential and the assumed amount of hydrogen set, and the standard errors leave that out. The potential feels no long-range field, and nothing keeps a film unpolarised. So a stack's barriers are for the film's middle, between faces whose own can differ by 2 eV. An insulator that is grown on a sheet may meet it quite differently, and its screening of the sheet's gap isn't included.", "A stack has a gap if r²SCAN gives it over 0.3 eV at its one k-point. The others are averaged in, and the mean is unsound if they are the majority.", "By our own rule, a cell is partly crystallised if its cations' strongest Bragg peak is over half a perfect crystal's. Glassy ones have 0.15 to 0.4 of it, and some lie between.", "The hybrid's gaps of these glasses can miss those of real films by about 2 eV either way. Silica's is 9.9 eV against a measured 8.9 (Afanas'ev and Stesmans, 2000).", "The quick quench leaves defects in some films, such as molecules of water, or silicon with under four anions."], "this_stack": {"electron_barrier_ev": 1.3, "hole_barrier_ev": 1.902, "r2scan_gap_at_one_k_point_ev": 1.52}, "mean_of_all_stacks": {"electron_barrier_ev": 1.468, "hole_barrier_ev": 1.733, "percent_with_a_gap": 100.0}, "partly_crystallised": false, "strongest_bragg_peak_of_the_cations": 0.15, "closest_pair_across_without_hydrogen": {"atoms": "Te–O", "angstrom": 3.01}, "hydrogens_on_no_anion": 0, "oxygens_with_two_or_more_hydrogens": 0, "quench_ps": 13.8, "structure_from_learned_potential": {"lattice_angstrom": [[12.271, 0.0, 0.0], [-6.135, 10.627, 0.0], [0.0, 0.0, 25.745]], "sites_fractional": [["Mo", 0.172, 0.6438, 0.0615], ["Te", 0.8402, 0.3104, 0.9916], ["Te", 0.8393, 0.3119, 0.1312], ["Mo", 0.3414, 0.9781, 0.0603], ["Te", 0.0063, 0.644, 0.991], ["Te", 0.0059, 0.6445, 0.1314], ["Mo", 0.1729, 0.1453, 0.061], ["Te", 0.839, 0.8108, 0.9911], ["Te", 0.8373, 0.8086, 0.1297], ["Mo", 0.338, 0.4772, 0.0617], ["Te", 0.0059, 0.1448, 0.9918], ["Te", 0.0062, 0.1434, 0.1315], ["Mo", 0.5061, 0.8107, 0.0606], ["Te", 0.1716, 0.4767, 0.9919], ["Te", 0.1724, 0.4785, 0.1318], ["Mo", 0.505, 0.31, 0.0605], ["Te", 0.1727, 0.9778, 0.9914], ["Te", 0.1744, 0.9772, 0.1289], ["Mo", 0.6718, 0.643, 0.0604], ["Te", 0.3383, 0.3111, 0.9911], ["Te", 0.3397, 0.3113, 0.1309], ["Mo", 0.8391, 0.9775, 0.0612], ["Te", 0.5041, 0.6412, 0.9915], ["Te", 0.5063, 0.6447, 0.1306], ["Mo", 0.6729, 0.1448, 0.0614], ["Te", 0.3374, 0.8093, 0.9911], ["Te", 0.3405, 0.8111, 0.1302], ["Mo", 0.8404, 0.478, 0.0607], ["Te", 0.5072, 0.1444, 0.9908], ["Te", 0.5054, 0.144, 0.1307], ["Mo", 0.0052, 0.8095, 0.0608], ["Te", 0.6725, 0.4764, 0.9907], ["Te", 0.6723, 0.4759, 0.1294], ["Mo", 0.0064, 0.3113, 0.062], ["Te", 0.6736, 0.979, 0.9916], ["Te", 0.6718, 0.977, 0.1307], ["Al", 0.0534, 0.2438, 0.4744], ["Hf", 0.2088, 0.4801, 0.5534], ["N", 0.5437, 0.2297, 0.3827], ["O", 0.3785, 0.7641, 0.2901], ["O", 0.5509, 0.6666, 0.6416], ["O", 0.0051, 0.8512, 0.2244], ["O", 0.599, 0.149, 0.2969], ["Hf", 0.7989, 0.5378, 0.7619], ["Hf", 0.1744, 0.7801, 0.5409], ["Hf", 0.7989, 0.2046, 0.6193], ["O", 0.6046, 0.5156, 0.5526], ["Hf", 0.1752, 0.6849, 0.8067], ["O", 0.327, 0.8125, 0.6892], ["N", 0.9539, 0.3257, 0.5624], ["Al", 0.4339, 0.6472, 0.5985], ["O", 0.9033, 0.218, 0.457], ["Hf", 0.7317, 0.9439, 0.7362], ["O", 0.7119, 0.0207, 0.5898], ["O", 0.3516, 0.0009, 0.2968], ["O", 0.5793, 0.3886, 0.47], ["Hf", 0.426, 0.1901, 0.3162], ["O", 0.0945, 0.3422, 0.7134], ["O", 0.7354, 0.1234, 0.6913], ["Hf", 0.3666, 0.6997, 0.3693], ["Al", 0.8475, 0.2905, 0.5038], ["N", 0.5538, 0.9438, 0.4776], ["N", 0.7191, 0.7834, 0.7577], ["Hf", 0.2559, 0.3951, 0.671], ["Al", 0.0315, 0.2263, 0.5783], ["N", 0.4985, 0.0858, 0.7279], ["O", 0.146, 0.8111, 0.7617], ["N", 0.6707, 0.5587, 0.7084], ["O", 0.3438, 0.0637, 0.4702], ["O", 0.4914, 0.3649, 0.2895], ["Al", 0.0113, 0.2453, 0.7707], ["N", 0.291, 0.5654, 0.6381], ["Hf", 0.4209, 0.2305, 0.431], ["O", 0.1038, 0.2372, 0.4099], ["Hf", 0.6794, 0.8479, 0.6165], ["O", 0.3821, 0.4337, 0.4203], ["Hf", 0.7393, 0.733, 0.4109], ["Hf", 0.6405, 0.9562, 0.4051], ["Hf", 0.0202, 0.4809, 0.3368], ["O", 0.1251, 0.7724, 0.4662], ["O", 0.3764, 0.4992, 0.7325], ["Hf", 0.173, 0.9422, 0.2595], ["N", 0.0829, 0.9858, 0.4482], ["N", 0.8912, 0.7103, 0.4229], ["Al", 0.9102, 0.1897, 0.3846], ["O", 0.7176, 0.357, 0.7503], ["Hf", 0.7985, 0.4964, 0.4157], ["O", 0.4128, 0.3912, 0.6367], ["Hf", 0.4278, 0.1417, 0.6487], ["O", 0.6229, 0.647, 0.4741], ["O", 0.125, 0.1438, 0.679], ["N", 0.1946, 0.3303, 0.5942], ["N", 0.1572, 0.4185, 0.478], ["O", 0.1389, 0.3169, 0.813], ["O", 0.5281, 0.742, 0.4094], ["O", 0.928, 0.7, 0.7171], ["O", 0.6737, 0.8025, 0.5406], ["N", 0.8128, 0.412, 0.4823], ["O", 0.9247, 0.0888, 0.7495], ["Al", 0.7157, 0.6827, 0.54], ["O", 0.2287, 0.59, 0.8544], ["Hf", 0.273, 0.4924, 0.8067], ["O", 0.9377, 0.1628, 0.6323], ["Hf", 0.6184, 0.4981, 0.6329], ["Hf", 0.3189, 0.9863, 0.764], ["O", 0.469, 0.7108, 0.7781], ["O", 0.0515, 0.1455, 0.5246], ["O", 0.7681, 0.7887, 0.335], ["N", 0.3441, 0.862, 0.8158], ["O", 0.8967, 0.2924, 0.7713], ["Hf", 0.1031, 0.0656, 0.379], ["O", 0.2804, 0.1368, 0.2509], ["Al", 0.4802, 0.9546, 0.6818], ["Hf", 0.5761, 0.5356, 0.3126], ["N", 0.7738, 0.714, 0.6127], ["N", 0.4469, 0.5135, 0.8384], ["Hf", 0.4636, 0.4619, 0.4902], ["O", 0.1241, 0.5924, 0.5411], ["Hf", 0.9611, 0.5071, 0.6046], ["O", 0.4515, 0.605, 0.319], ["N", 0.3223, 0.7212, 0.4546], ["O", 0.0953, 0.8958, 0.543], ["O", 0.1074, 0.5494, 0.2718], ["O", 0.2017, 0.808, 0.2358], ["O", 0.9727, 0.308, 0.3393], ["Hf", 0.5823, 0.6035, 0.7701], ["O", 0.559, 0.307, 0.6123], ["N", 0.703, 0.6169, 0.2547], ["Al", 0.1621, 0.0383, 0.6498], ["O", 0.0208, 0.8844, 0.6463], ["O", 0.8768, 0.7508, 0.5231], ["O", 0.5283, 0.8128, 0.891], ["Hf", 0.2032, 0.0817, 0.5132], ["Al", 0.9473, 0.788, 0.5879], ["O", 0.0586, 0.5968, 0.6729], ["O", 0.7419, 0.1418, 0.3849], ["Hf", 0.8122, 0.7561, 0.6913], ["Hf", 0.0134, 0.4577, 0.7265], ["Hf", 0.5165, 0.7478, 0.4899], ["O", 0.4898, 0.8077, 0.5789], ["O", 0.6964, 0.5628, 0.8119], ["Hf", 0.6747, 0.3743, 0.5389], ["N", 0.4957, 0.0409, 0.6219], ["Hf", 0.0465, 0.7589, 0.3707], ["N", 0.7927, 0.4864, 0.5955], ["Al", 0.2271, 0.4039, 0.4123], ["N", 0.2083, 0.5862, 0.7522], ["O", 0.8948, 0.3695, 0.662], ["N", 0.1983, 0.5234, 0.3809], ["Hf", 0.6909, 0.1856, 0.7522], ["Al", 0.964, 0.0835, 0.6829], ["Hf", 0.1428, 0.5766, 0.4506], ["N", 0.3356, 0.2781, 0.5104], ["O", 0.6662, 0.5488, 0.3789], ["Hf", 0.4901, 0.9591, 0.3047], ["O", 0.3512, 0.9014, 0.5361], ["Al", 0.3202, 0.2872, 0.5833], ["N", 0.4532, 0.9127, 0.3793], ["O", 0.1897, 0.7306, 0.3476], ["N", 0.2729, 0.1216, 0.5961], ["O", 0.9216, 0.0616, 0.3552], ["O", 0.9359, 0.6547, 0.3156], ["N", 0.3998, 0.5758, 0.5334], ["Al", 0.214, 0.7085, 0.2783], ["Al", 0.7973, 0.9432, 0.3179], ["O", 0.807, 0.3943, 0.3555], ["O", 0.9783, 0.5558, 0.7836], ["N", 0.2545, 0.9883, 0.6871], ["Hf", 0.8766, 0.7623, 0.277], ["O", 0.2964, 0.1063, 0.8044], ["Hf", 0.1119, 0.7866, 0.6866], ["Hf", 0.3695, 0.6782, 0.7067], ["N", 0.0711, 0.9141, 0.3287], ["N", 0.2947, 0.1744, 0.3703], ["Al", 0.6822, 0.2338, 0.3536], ["O", 0.6526, 0.9385, 0.3224], ["O", 0.6557, 0.0168, 0.7925], ["N", 0.8222, 0.9302, 0.6707], ["O", 0.5646, 0.8694, 0.6895], ["O", 0.7584, 0.901, 0.4296], ["O", 0.0422, 0.7124, 0.5999], ["Hf", 0.5012, 0.8587, 0.8221], ["O", 0.8455, 0.925, 0.2563], ["Hf", 0.3805, 0.9117, 0.4519], ["O", 0.6971, 0.2063, 0.5461], ["O", 0.9963, 0.5632, 0.4057], ["Hf", 0.5497, 0.9923, 0.5569], ["Al", 0.9981, 0.824, 0.4749], ["H", 0.6906, 0.5572, 0.2249], ["H", 0.4406, 0.6381, 0.2864], ["H", 0.2744, 0.2003, 0.2313], ["H", 0.9015, 0.9872, 0.232], ["H", 0.4804, 0.5736, 0.8694], ["H", 0.2495, 0.1492, 0.8067], ["H", 0.4601, 0.7791, 0.9157], ["H", 0.4475, 0.4348, 0.8507]]}, "structure_after_r2scan": {"lattice_angstrom": [[12.271, 0.0, 0.0], [-6.135, 10.627, 0.0], [0.0, 0.0, 25.745]], "sites_fractional": [["Mo", 0.1714, 0.6228, 0.0633], ["Te", 0.8424, 0.2909, 0.9933], ["Te", 0.8422, 0.292, 0.1326], ["Mo", 0.3452, 0.9597, 0.0622], ["Te", 0.0085, 0.6243, 0.9919], ["Te", 0.0071, 0.6248, 0.1342], ["Mo", 0.1739, 0.1251, 0.0619], ["Te", 0.8412, 0.7905, 0.9925], ["Te", 0.8375, 0.7873, 0.1304], ["Mo", 0.3415, 0.4596, 0.062], ["Te", 0.008, 0.1247, 0.992], ["Te", 0.0087, 0.1232, 0.133], ["Mo", 0.5099, 0.7896, 0.0618], ["Te", 0.173, 0.4573, 0.9927], ["Te", 0.1749, 0.4578, 0.1331], ["Mo", 0.5078, 0.2879, 0.0618], ["Te", 0.1754, 0.9574, 0.9929], ["Te", 0.1771, 0.9588, 0.1301], ["Mo", 0.6711, 0.6215, 0.0611], ["Te", 0.3415, 0.2916, 0.9923], ["Te", 0.3422, 0.2926, 0.1309], ["Mo", 0.8427, 0.9588, 0.0624], ["Te", 0.5069, 0.6228, 0.9914], ["Te", 0.5082, 0.6239, 0.1325], ["Mo", 0.6739, 0.1249, 0.063], ["Te", 0.3395, 0.7889, 0.9939], ["Te", 0.3437, 0.7906, 0.1317], ["Mo", 0.8439, 0.4596, 0.0623], ["Te", 0.5095, 0.1235, 0.9915], ["Te", 0.5082, 0.1241, 0.1334], ["Mo", 0.0077, 0.7885, 0.0625], ["Te", 0.675, 0.4556, 0.992], ["Te", 0.674, 0.456, 0.1309], ["Mo", 0.0088, 0.2897, 0.0631], ["Te", 0.6767, 0.9597, 0.993], ["Te", 0.6747, 0.9573, 0.1323], ["Al", 0.0543, 0.2478, 0.4735], ["Hf", 0.2093, 0.4834, 0.5536], ["N", 0.5413, 0.2384, 0.3827], ["O", 0.3754, 0.7657, 0.2899], ["O", 0.5392, 0.6841, 0.6467], ["O", 0.9996, 0.847, 0.2258], ["O", 0.5913, 0.1531, 0.2983], ["Hf", 0.8015, 0.544, 0.7609], ["Hf", 0.1722, 0.784, 0.5387], ["Hf", 0.8, 0.2103, 0.6186], ["O", 0.6032, 0.5199, 0.5536], ["Hf", 0.1766, 0.6886, 0.8059], ["O", 0.3285, 0.817, 0.6872], ["N", 0.9556, 0.3294, 0.5614], ["Al", 0.4314, 0.6566, 0.5973], ["O", 0.9037, 0.2226, 0.4564], ["Hf", 0.7354, 0.9519, 0.7374], ["O", 0.708, 0.0259, 0.5905], ["O", 0.3474, 0.0004, 0.2961], ["O", 0.5883, 0.403, 0.4683], ["Hf", 0.4238, 0.1891, 0.3148], ["O", 0.0961, 0.3468, 0.7125], ["O", 0.7376, 0.1337, 0.6909], ["Hf", 0.3625, 0.7034, 0.3692], ["Al", 0.8483, 0.2945, 0.5035], ["N", 0.552, 0.9505, 0.4764], ["N", 0.7209, 0.7896, 0.7569], ["Hf", 0.2586, 0.399, 0.6702], ["Al", 0.0329, 0.2297, 0.5778], ["N", 0.4984, 0.0931, 0.7272], ["O", 0.1497, 0.8166, 0.761], ["N", 0.6748, 0.5665, 0.7077], ["O", 0.3447, 0.0736, 0.4684], ["O", 0.4873, 0.364, 0.2877], ["Al", 0.0138, 0.2529, 0.7706], ["N", 0.287, 0.5664, 0.6365], ["Hf", 0.4172, 0.2421, 0.429], ["O", 0.1044, 0.2406, 0.4089], ["Hf", 0.6772, 0.8562, 0.6179], ["O", 0.381, 0.4277, 0.4199], ["Hf", 0.7345, 0.7357, 0.4103], ["Hf", 0.6393, 0.9616, 0.404], ["Hf", 0.0143, 0.4863, 0.3369], ["O", 0.1187, 0.7756, 0.4652], ["O", 0.3781, 0.5037, 0.7316], ["Hf", 0.1696, 0.9427, 0.2581], ["N", 0.082, 0.9891, 0.4469], ["N", 0.8857, 0.7126, 0.4236], ["Al", 0.9072, 0.1949, 0.3845], ["O", 0.7202, 0.3637, 0.7485], ["Hf", 0.7914, 0.4991, 0.4164], ["O", 0.4156, 0.3908, 0.6381], ["Hf", 0.427, 0.1465, 0.6488], ["O", 0.623, 0.6524, 0.4752], ["O", 0.1263, 0.1489, 0.6778], ["N", 0.1968, 0.3334, 0.5935], ["N", 0.161, 0.422, 0.4779], ["O", 0.1412, 0.3265, 0.8126], ["O", 0.5229, 0.7425, 0.4089], ["O", 0.9314, 0.7065, 0.7167], ["O", 0.6725, 0.8073, 0.5425], ["N", 0.8156, 0.4181, 0.4831], ["O", 0.928, 0.096, 0.7496], ["Al", 0.7135, 0.6874, 0.5409], ["O", 0.2339, 0.5983, 0.8536], ["Hf", 0.2773, 0.5002, 0.8058], ["O", 0.9375, 0.167, 0.6315], ["Hf", 0.6293, 0.498, 0.6323], ["Hf", 0.3195, 0.9922, 0.764], ["O", 0.4707, 0.7156, 0.7769], ["O", 0.0545, 0.1504, 0.5238], ["O", 0.7666, 0.7966, 0.3356], ["N", 0.3475, 0.8658, 0.8126], ["O", 0.8986, 0.299, 0.7703], ["Hf", 0.1003, 0.0678, 0.3778], ["O", 0.2739, 0.1372, 0.2513], ["Al", 0.4803, 0.9617, 0.682], ["Hf", 0.5687, 0.5327, 0.312], ["N", 0.7697, 0.7161, 0.6135], ["N", 0.4524, 0.5244, 0.8387], ["Hf", 0.4644, 0.4696, 0.4905], ["O", 0.124, 0.5955, 0.5404], ["Hf", 0.9619, 0.5131, 0.603], ["O", 0.4466, 0.6049, 0.3186], ["N", 0.3173, 0.7294, 0.4536], ["O", 0.0943, 0.9014, 0.542], ["O", 0.1034, 0.5522, 0.2722], ["O", 0.1996, 0.8094, 0.2349], ["O", 0.9703, 0.3144, 0.3399], ["Hf", 0.5853, 0.6094, 0.7691], ["O", 0.5595, 0.3064, 0.6094], ["N", 0.7011, 0.6174, 0.2567], ["Al", 0.1614, 0.0414, 0.6492], ["O", 0.0195, 0.8878, 0.6457], ["O", 0.8743, 0.755, 0.5239], ["O", 0.5204, 0.8065, 0.8899], ["Hf", 0.2058, 0.087, 0.5127], ["Al", 0.9463, 0.7921, 0.5876], ["O", 0.0619, 0.6031, 0.6708], ["O", 0.7387, 0.1477, 0.3848], ["Hf", 0.8152, 0.7631, 0.691], ["Hf", 0.0174, 0.4638, 0.7248], ["Hf", 0.5225, 0.759, 0.4895], ["O", 0.4877, 0.8154, 0.5764], ["O", 0.6993, 0.5683, 0.8107], ["Hf", 0.6733, 0.3779, 0.5366], ["N", 0.4946, 0.0467, 0.6218], ["Hf", 0.0461, 0.7626, 0.3729], ["N", 0.79, 0.488, 0.5959], ["Al", 0.2276, 0.407, 0.4118], ["N", 0.2122, 0.5925, 0.7509], ["O", 0.8986, 0.3766, 0.6606], ["N", 0.1971, 0.5271, 0.3815], ["Hf", 0.6923, 0.1919, 0.7524], ["Al", 0.9659, 0.0911, 0.6828], ["Hf", 0.1407, 0.5784, 0.4503], ["N", 0.3436, 0.2849, 0.5114], ["O", 0.6609, 0.5532, 0.3784], ["Hf", 0.4876, 0.9601, 0.3025], ["O", 0.3477, 0.9098, 0.5351], ["Al", 0.324, 0.2908, 0.5836], ["N", 0.4528, 0.9181, 0.3778], ["O", 0.188, 0.7332, 0.3478], ["N", 0.272, 0.1234, 0.5955], ["O", 0.9127, 0.0627, 0.3568], ["O", 0.9344, 0.6543, 0.3183], ["N", 0.4016, 0.5836, 0.5322], ["Al", 0.2109, 0.7109, 0.2782], ["Al", 0.7951, 0.9482, 0.3159], ["O", 0.8023, 0.3987, 0.3561], ["O", 0.9818, 0.5617, 0.7816], ["N", 0.2546, 0.9933, 0.6872], ["Hf", 0.8751, 0.7632, 0.2796], ["O", 0.3008, 0.1128, 0.8058], ["Hf", 0.115, 0.7914, 0.6863], ["Hf", 0.3776, 0.6864, 0.7044], ["N", 0.0659, 0.9134, 0.3287], ["N", 0.2912, 0.1738, 0.3691], ["Al", 0.678, 0.2388, 0.354], ["O", 0.6508, 0.9445, 0.3209], ["O", 0.6576, 0.0237, 0.7933], ["N", 0.823, 0.9374, 0.6708], ["O", 0.5684, 0.8831, 0.6916], ["O", 0.7451, 0.8977, 0.4348], ["O", 0.0381, 0.7145, 0.5975], ["Hf", 0.5027, 0.8624, 0.8215], ["O", 0.8474, 0.9288, 0.2558], ["Hf", 0.3808, 0.9205, 0.45], ["O", 0.6963, 0.2107, 0.5446], ["O", 0.9934, 0.566, 0.4068], ["Hf", 0.5466, 0.9993, 0.5561], ["Al", 0.9941, 0.8291, 0.4753], ["H", 0.6907, 0.5608, 0.2258], ["H", 0.4342, 0.6385, 0.2863], ["H", 0.2722, 0.2045, 0.2329], ["H", 0.9054, 0.9875, 0.231], ["H", 0.4869, 0.5904, 0.8676], ["H", 0.247, 0.1456, 0.8148], ["H", 0.4473, 0.7623, 0.912], ["H", 0.455, 0.4487, 0.8535]]}, "definitions": "The barrier for holes is the channel's valence edge less the insulator's, and that for electrons is the insulator's conduction edge less the channel's. By our own rule, the glass's valence edge passes over one filled level for every 20 anions, which in oxides usually puts it 0.2 to 0.7 eV under the highest, and with nitrogen can put it further. Its conduction edge passes over up to as many empty levels that are spread over fewer than ten atoms.", "run_times": ["r²SCAN and HSE06 on the channel in our DFT code, 2 runs (3 to 12 atoms): 17 to 235 s each on 16 vCPUs (AMD EPYC, Intel Xeon).", "melt, quench and vibrations of the glass with PET-MAD, 6 runs (107 atoms): 2,194 to 2,642 s each on 4 vCPUs (AMD EPYC).", "r²SCAN relaxation of the glass in our DFT code, 6 runs (107 atoms): 105 to 337 s each on 16 vCPUs (AMD EPYC, Intel Xeon).", "levels of the glass in our DFT code, once with HSE06 and twice with dielectric-dependent PBE0, 6 runs (107 atoms): 525 to 742 s each on 16 vCPUs (AMD EPYC, Intel Xeon).", "melt and quench of the film with PET-MAD, 16 runs (160 atoms): 1,606 to 3,348 s each on 4 vCPUs (AMD EPYC, Intel Xeon).", "relaxation of the sheet on the film with PET-MAD and D3, 16 runs (196 atoms): 418 to 802 s each on 4 vCPUs (AMD EPYC, Intel Xeon).", "r²SCAN+rVV10 relaxation of the stack in our DFT code, 16 runs (196 atoms): 125 to 817 s each on 16 vCPUs (AMD EPYC, Intel Xeon)."]}